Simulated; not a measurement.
{"material": "amorphous Hf₀.₅La₀.₅O₁.₅N₀.₁₇ on 4H-SiC", "family": "amorphous insulators on GaN and silicon carbide", "design": {"channel": "4H-SiC", "host": "La", "guest": "Hf", "share": 0.5, "nitrogen": 0.1}, "what": "one periodic stack of amorphous Hf₀.₅La₀.₅O₁.₅N₀.₁₇ and 4H-SiC(0001), with two interfaces", "formula": "Hf17La17C120H24N7O61Si120", "method": "Quenched from the melt with the learned potential PET-MAD, and partly relaxed in r²SCAN with the channel's inner planes held. The barriers use this stack's line-up, HSE06 edges for the channel, and dielectric-dependent PBE0 edges for the vibrating glass. The channel is two mirrored halves, whose backs are capped with hydrogen and face each other across a gap.", "check_against_measurements": {"summary": "Barriers for holes were compared with 18 photoemission values from three groups, mostly of simple oxides on GaN. A change of insulator within one group's values was 0.63 eV off, against 1.03 eV for predicting no change, but among the metal oxides alone it was hardly better than predicting no change. Barriers for electrons failed the same check (1.6 eV off, no better than no change), and oxynitrides, the interface's own dipole and the other properties are unchecked.", "properties": {"barrier for holes": {"bar": "missed, with an error in a change of 0.63 eV, where 0.5 was allowed and predicting no change gives 1.03", "least_change_taken_as_resolved": "0.65 eV"}}, "failed": {"barrier for electrons": "an error in a change of 1.63 eV, against a bar of 0.50 and 1.60 for predicting no change"}}, "known_limit": "Against 12 measured cases on GaN and SiC, ten of this method's conduction edges were within about 0.8 eV, as often high as low. MgO's was about 3 eV too low, and that of an oxide of Al and Ti 1.5 eV too high. So a change in the barrier for electrons between insulators was no better than predicting none.", "caveats": ["By our own rule, a cell is partly crystallised if its cations' strongest Bragg peak is over half a perfect crystal's. Glassy ones have 0.15 to 0.4 of it, and some lie between.", "The hybrid's gaps of these glasses can miss those of real films by about 2 eV either way. Silica's is 9.9 eV against a measured 8.9 (Afanas'ev and Stesmans, 2000), and MgO's barriers on GaN are 2.3 eV for holes and 0.1 for electrons, against a measured 1.2 and 2.8 (Supardan and colleagues, 2019)."], "against_photoemission": "This very pair wasn't compared. In the check's Al₂Hf₂O₇ on 4H-SiC, the insulator's conduction edge over the channel's valence edge is 0.24 eV below one group's measured value, and the barrier for holes is 1.01 eV above one group's measured value. In the check's HfO₂ on 4H-SiC, the insulator's conduction edge over the channel's valence edge is 0.23 eV above one group's measured value, and the barrier for holes is 0.57 eV above one group's measured value. Nitrogen moves the valence edge, and this design may miss by another amount.", "quench_ps": 13.8, "partly_crystallised": false, "strongest_bragg_peak_of_the_cations": 0.41, "barriers_ev": {"electrons": 0.934, "holes": 0.857}, "r2scan_gap_at_one_k_point_ev": 1.466, "largest_force_left_ev_angstrom": 0.205, "structure_from_learned_potential": {"lattice_angstrom": [[9.228, 5.328, 0.0], [-9.228, 5.328, 0.0], [0.0, 0.0, 44.877]], "sites_fractional": [["Si", 0.9998, 0.4977, 0.6079], ["Si", 0.1567, 0.8261, 0.6109], ["Si", 0.9951, 0.9954, 0.6103], ["Si", 0.1629, 0.3283, 0.6118], ["Si", 0.332, 0.67, 0.6103], ["Si", 0.3288, 0.1623, 0.612], ["Si", 0.4957, 0.498, 0.613], ["Si", 0.6618, 0.8324, 0.6099], ["Si", 0.4992, 0.0004, 0.6102], ["Si", 0.6634, 0.3319, 0.6129], ["Si", 0.8275, 0.6669, 0.6115], ["Si", 0.8344, 0.1666, 0.6097], ["C", 0.1647, 0.6659, 0.5956], ["C", 0.3279, 0.996, 0.5975], ["C", 0.1641, 0.1636, 0.597], ["C", 0.33, 0.4986, 0.598], ["C", 0.4972, 0.834, 0.5957], ["C", 0.4967, 0.331, 0.5982], ["C", 0.6607, 0.663, 0.5969], ["C", 0.8311, 0.9983, 0.5959], ["C", 0.6661, 0.1685, 0.5968], ["C", 0.8295, 0.4986, 0.5977], ["C", 0.9944, 0.8298, 0.5961], ["C", 0.001, 0.3321, 0.5957], ["Si", 0.1664, 0.6666, 0.5541], ["Si", 0.3321, 0.9994, 0.5551], ["Si", 0.1665, 0.1662, 0.5549], ["Si", 0.333, 0.4997, 0.5553], ["Si", 0.4995, 0.8335, 0.5543], ["Si", 0.4995, 0.333, 0.5555], ["Si", 0.6653, 0.6656, 0.5549], ["Si", 0.833, 0.9996, 0.5544], ["Si", 0.6664, 0.1673, 0.5548], ["Si", 0.8326, 0.4995, 0.555], ["Si", 0.9989, 0.8327, 0.5545], ["Si", 0.0007, 0.3334, 0.5541], ["C", 0.1667, 0.5, 0.5406], ["C", 0.3333, 0.8333, 0.5406], ["C", 0.1667, 1.0, 0.5406], ["C", 0.3333, 0.3333, 0.5406], ["C", 0.5, 0.6667, 0.5406], ["C", 0.5, 0.1667, 0.5406], ["C", 0.6667, 0.5, 0.5406], ["C", 0.8333, 0.8333, 0.5406], ["C", 0.6667, 1.0, 0.5406], ["C", 0.8333, 0.3333, 0.5406], ["C", 0.0, 0.6667, 0.5406], ["C", 0.0, 0.1667, 0.5406], ["Si", 0.1667, 0.5, 0.4984], ["Si", 0.3333, 0.8333, 0.4984], ["Si", 0.1667, 1.0, 0.4984], ["Si", 0.3333, 0.3333, 0.4984], ["Si", 0.5, 0.6667, 0.4984], ["Si", 0.5, 0.1667, 0.4984], ["Si", 0.6667, 0.5, 0.4984], ["Si", 0.8333, 0.8333, 0.4984], ["Si", 0.6667, 1.0, 0.4984], ["Si", 0.8333, 0.3333, 0.4984], ["Si", 0.0, 0.6667, 0.4984], ["Si", 0.0, 0.1667, 0.4984], ["C", 0.1667, 0.6667, 0.4844], ["C", 0.3333, 0.0, 0.4844], ["C", 0.1667, 0.1667, 0.4844], ["C", 0.3333, 0.5, 0.4844], ["C", 0.5, 0.8333, 0.4844], ["C", 0.5, 0.3333, 0.4844], ["C", 0.6667, 0.6667, 0.4844], ["C", 0.8333, 0.0, 0.4844], ["C", 0.6667, 0.1667, 0.4844], ["C", 0.8333, 0.5, 0.4844], ["C", 0.0, 0.8333, 0.4844], ["C", 0.0, 0.3333, 0.4844], ["Si", 0.1667, 0.6667, 0.4423], ["Si", 0.3333, 0.0, 0.4423], ["Si", 0.1667, 0.1667, 0.4423], ["Si", 0.3333, 0.5, 0.4423], ["Si", 0.5, 0.8333, 0.4423], ["Si", 0.5, 0.3333, 0.4423], ["Si", 0.6667, 0.6667, 0.4423], ["Si", 0.8333, 0.0, 0.4423], ["Si", 0.6667, 0.1667, 0.4423], ["Si", 0.8333, 0.5, 0.4423], ["Si", 0.0, 0.8333, 0.4423], ["Si", 0.0, 0.3333, 0.4423], ["C", 1.0, 0.5, 0.4284], ["C", 0.1667, 0.8333, 0.4284], ["C", 0.0, 0.0, 0.4284], ["C", 0.1667, 0.3333, 0.4284], ["C", 0.3333, 0.6667, 0.4284], ["C", 0.3333, 0.1667, 0.4284], ["C", 0.5, 0.5, 0.4284], ["C", 0.6667, 0.8333, 0.4284], ["C", 0.5, 1.0, 0.4284], ["C", 0.6667, 0.3333, 0.4284], ["C", 0.8333, 0.6667, 0.4284], ["C", 0.8333, 0.1667, 0.4284], ["Si", 1.0, 0.5, 0.3862], ["Si", 0.1667, 0.8333, 0.3862], ["Si", 0.0, 0.0, 0.3862], ["Si", 0.1667, 0.3333, 0.3862], ["Si", 0.3333, 0.6667, 0.3862], ["Si", 0.3333, 0.1667, 0.3862], ["Si", 0.5, 0.5, 0.3862], ["Si", 0.6667, 0.8333, 0.3862], ["Si", 0.5, 1.0, 0.3862], ["Si", 0.6667, 0.3333, 0.3862], ["Si", 0.8333, 0.6667, 0.3862], ["Si", 0.8333, 0.1667, 0.3862], ["C", 0.1667, 0.6667, 0.3722], ["C", 0.3333, 0.0, 0.3722], ["C", 0.1667, 0.1667, 0.3722], ["C", 0.3333, 0.5, 0.3722], ["C", 0.5, 0.8333, 0.3722], ["C", 0.5, 0.3333, 0.3722], ["C", 0.6667, 0.6667, 0.3722], ["C", 0.8333, 0.0, 0.3722], ["C", 0.6667, 0.1667, 0.3722], ["C", 0.8333, 0.5, 0.3722], ["C", 0.0, 0.8333, 0.3722], ["C", 0.0, 0.3333, 0.3722], ["H", 0.1667, 0.6667, 0.3483], ["H", 0.3333, 0.0, 0.3483], ["H", 0.1667, 0.1667, 0.3483], ["H", 0.3333, 0.5, 0.3483], ["H", 0.5, 0.8333, 0.3483], ["H", 0.5, 0.3333, 0.3483], ["H", 0.6667, 0.6667, 0.3483], ["H", 0.8333, 0.0, 0.3483], ["H", 0.6667, 0.1667, 0.3483], ["H", 0.8333, 0.5, 0.3483], ["H", 0.0, 0.8333, 0.3483], ["H", 0.0, 0.3333, 0.3483], ["Si", 0.0026, 0.5027, 0.9998], ["Si", 0.1667, 0.8385, 0.9971], ["Si", 0.0049, 0.0123, 0.9986], ["Si", 0.1728, 0.3413, 0.0008], ["Si", 0.3374, 0.6708, 0.9983], ["Si", 0.3342, 0.1695, 0.0032], ["Si", 0.5036, 0.5073, 0.0013], ["Si", 0.6704, 0.8379, 0.9983], ["Si", 0.4992, 0.0014, 0.0006], ["Si", 0.6706, 0.3371, 0.9999], ["Si", 0.8346, 0.6661, 0.9998], ["Si", 0.8337, 0.1702, 0.0011], ["C", 0.1697, 0.6717, 0.0124], ["C", 0.3327, 0.0009, 0.0142], ["C", 0.1698, 0.1729, 0.015], ["C", 0.3369, 0.5062, 0.0147], ["C", 0.5024, 0.8359, 0.0138], ["C", 0.5039, 0.3382, 0.014], ["C", 0.6709, 0.6717, 0.0141], ["C", 0.8351, 0.0039, 0.0139], ["C", 0.6665, 0.1693, 0.0142], ["C", 0.8357, 0.5018, 0.0146], ["C", 0.0007, 0.8387, 0.0124], ["C", 0.0022, 0.3361, 0.0143], ["Si", 0.1674, 0.668, 0.0551], ["Si", 0.3326, 0.9995, 0.0562], ["Si", 0.167, 0.1673, 0.0566], ["Si", 0.3339, 0.5015, 0.0563], ["Si", 0.5004, 0.8334, 0.0557], ["Si", 0.5005, 0.3339, 0.0563], ["Si", 0.6677, 0.6681, 0.0559], ["Si", 0.8334, 0.0002, 0.0558], ["Si", 0.6667, 0.167, 0.0562], ["Si", 0.8338, 0.5003, 0.0562], ["Si", 0.0001, 0.8342, 0.0551], ["Si", 0.0003, 0.3338, 0.0561], ["C", 0.1667, 0.5, 0.07], ["C", 0.3333, 0.8333, 0.07], ["C", 0.1667, 1.0, 0.07], ["C", 0.3333, 0.3333, 0.07], ["C", 0.5, 0.6667, 0.07], ["C", 0.5, 0.1667, 0.07], ["C", 0.6667, 0.5, 0.07], ["C", 0.8333, 0.8333, 0.07], ["C", 0.6667, 1.0, 0.07], ["C", 0.8333, 0.3333, 0.07], ["C", 0.0, 0.6667, 0.07], ["C", 0.0, 0.1667, 0.07], ["Si", 0.1667, 0.5, 0.1122], ["Si", 0.3333, 0.8333, 0.1122], ["Si", 0.1667, 1.0, 0.1122], ["Si", 0.3333, 0.3333, 0.1122], ["Si", 0.5, 0.6667, 0.1122], ["Si", 0.5, 0.1667, 0.1122], ["Si", 0.6667, 0.5, 0.1122], ["Si", 0.8333, 0.8333, 0.1122], ["Si", 0.6667, 1.0, 0.1122], ["Si", 0.8333, 0.3333, 0.1122], ["Si", 0.0, 0.6667, 0.1122], ["Si", 0.0, 0.1667, 0.1122], ["C", 0.1667, 0.6667, 0.1263], ["C", 0.3333, 0.0, 0.1263], ["C", 0.1667, 0.1667, 0.1263], ["C", 0.3333, 0.5, 0.1263], ["C", 0.5, 0.8333, 0.1263], ["C", 0.5, 0.3333, 0.1263], ["C", 0.6667, 0.6667, 0.1263], ["C", 0.8333, 0.0, 0.1263], ["C", 0.6667, 0.1667, 0.1263], ["C", 0.8333, 0.5, 0.1263], ["C", 0.0, 0.8333, 0.1263], ["C", 0.0, 0.3333, 0.1263], ["Si", 0.1667, 0.6667, 0.1683], ["Si", 0.3333, 0.0, 0.1683], ["Si", 0.1667, 0.1667, 0.1683], ["Si", 0.3333, 0.5, 0.1683], ["Si", 0.5, 0.8333, 0.1683], ["Si", 0.5, 0.3333, 0.1683], ["Si", 0.6667, 0.6667, 0.1683], ["Si", 0.8333, 0.0, 0.1683], ["Si", 0.6667, 0.1667, 0.1683], ["Si", 0.8333, 0.5, 0.1683], ["Si", 0.0, 0.8333, 0.1683], ["Si", 0.0, 0.3333, 0.1683], ["C", 1.0, 0.5, 0.1822], ["C", 0.1667, 0.8333, 0.1822], ["C", 0.0, 0.0, 0.1822], ["C", 0.1667, 0.3333, 0.1822], ["C", 0.3333, 0.6667, 0.1822], ["C", 0.3333, 0.1667, 0.1822], ["C", 0.5, 0.5, 0.1822], ["C", 0.6667, 0.8333, 0.1822], ["C", 0.5, 1.0, 0.1822], ["C", 0.6667, 0.3333, 0.1822], ["C", 0.8333, 0.6667, 0.1822], ["C", 0.8333, 0.1667, 0.1822], ["Si", 1.0, 0.5, 0.2244], ["Si", 0.1667, 0.8333, 0.2244], ["Si", 0.0, 0.0, 0.2244], ["Si", 0.1667, 0.3333, 0.2244], ["Si", 0.3333, 0.6667, 0.2244], ["Si", 0.3333, 0.1667, 0.2244], ["Si", 0.5, 0.5, 0.2244], ["Si", 0.6667, 0.8333, 0.2244], ["Si", 0.5, 1.0, 0.2244], ["Si", 0.6667, 0.3333, 0.2244], ["Si", 0.8333, 0.6667, 0.2244], ["Si", 0.8333, 0.1667, 0.2244], ["C", 0.1667, 0.6667, 0.2385], ["C", 0.3333, 0.0, 0.2385], ["C", 0.1667, 0.1667, 0.2385], ["C", 0.3333, 0.5, 0.2385], ["C", 0.5, 0.8333, 0.2385], ["C", 0.5, 0.3333, 0.2385], ["C", 0.6667, 0.6667, 0.2385], ["C", 0.8333, 0.0, 0.2385], ["C", 0.6667, 0.1667, 0.2385], ["C", 0.8333, 0.5, 0.2385], ["C", 0.0, 0.8333, 0.2385], ["C", 0.0, 0.3333, 0.2385], ["H", 0.1667, 0.6667, 0.2623], ["H", 0.3333, 0.0, 0.2623], ["H", 0.1667, 0.1667, 0.2623], ["H", 0.3333, 0.5, 0.2623], ["H", 0.5, 0.8333, 0.2623], ["H", 0.5, 0.3333, 0.2623], ["H", 0.6667, 0.6667, 0.2623], ["H", 0.8333, 0.0, 0.2623], ["H", 0.6667, 0.1667, 0.2623], ["H", 0.8333, 0.5, 0.2623], ["H", 0.0, 0.8333, 0.2623], ["H", 0.0, 0.3333, 0.2623], ["O", 0.9492, 0.553, 0.7704], ["O", 0.5602, 0.1, 0.9098], ["Hf", 0.8434, 0.5317, 0.8085], ["Hf", 0.14, 0.1278, 0.6784], ["O", 0.0218, 0.7629, 0.8227], ["Hf", 0.6475, 0.7389, 0.791], ["O", 0.1774, 0.3493, 0.9648], ["O", 0.4327, 0.4806, 0.9086], ["O", 0.1646, 0.42, 0.746], ["N", 0.2087, 0.3488, 0.8415], ["O", 0.1365, 0.2578, 0.9023], ["O", 0.1583, 0.3148, 0.6484], ["O", 0.9011, 0.1633, 0.7959], ["O", 0.8507, 0.1793, 0.6451], ["La", 0.7034, 0.8947, 0.8672], ["O", 0.9927, 0.4951, 0.9638], ["O", 0.657, 0.8331, 0.6454], ["O", 0.5956, 0.4696, 0.7139], ["O", 0.1197, 0.0821, 0.7582], ["O", 0.6627, 0.4334, 0.9079], ["La", 0.7007, 0.1487, 0.6806], ["Hf", 0.5051, 0.6661, 0.935], ["O", 0.6907, 0.7206, 0.903], ["Hf", 0.2979, 0.0595, 0.7428], ["Hf", 0.8473, 0.4829, 0.9342], ["O", 0.2027, 0.8951, 0.7756], ["O", 0.5078, 0.8331, 0.9114], ["O", 0.4346, 0.6799, 0.7393], ["Hf", 0.9957, 0.6672, 0.8644], ["O", 0.8529, 0.3589, 0.7097], ["La", 0.4401, 0.2963, 0.9363], ["O", 0.2125, 0.8123, 0.8653], ["O", 0.4856, 0.4876, 0.6498], ["O", 0.8271, 0.1714, 0.9641], ["O", 0.6601, 0.3359, 0.65], ["La", 0.2884, 0.5146, 0.6813], ["La", 0.696, 0.3597, 0.7442], ["O", 0.8969, 0.7011, 0.709], ["O", 0.7497, 0.8494, 0.7525], ["O", 0.505, 0.5114, 0.9651], ["La", 0.7834, 0.8276, 0.683], ["O", 0.7386, 0.115, 0.8469], ["Hf", 0.2513, 0.8703, 0.82], ["Hf", 0.46, 0.233, 0.8141], ["O", 0.4312, 0.2392, 0.7683], ["N", 0.4743, 0.3219, 0.8558], ["Hf", 0.5838, 0.5294, 0.8758], ["O", 0.4668, 0.0467, 0.8187], ["Hf", 0.5632, 0.8979, 0.7427], ["La", 0.9637, 0.2003, 0.7436], ["La", 0.0188, 0.0312, 0.8104], ["O", 0.5808, 0.8942, 0.7905], ["La", 0.9399, 0.5675, 0.676], ["La", 0.6645, 0.2624, 0.8733], ["Hf", 0.6929, 0.114, 0.8017], ["O", 0.8836, 0.3583, 0.9061], ["La", 0.3229, 0.8849, 0.6806], ["N", 0.0177, 0.0469, 0.9614], ["Hf", 0.4866, 0.3327, 0.6808], ["N", 0.6705, 0.839, 0.9602], ["O", 0.1707, 0.8525, 0.9612], ["O", 0.496, 0.0031, 0.9644], ["O", 0.0117, 0.0561, 0.8604], ["O", 0.6923, 0.1271, 0.7543], ["O", 0.9955, 0.9892, 0.6466], ["O", 0.3296, 0.6823, 0.6463], ["O", 0.5045, 0.0091, 0.6462], ["O", 0.8227, 0.668, 0.6476], ["Hf", 0.3381, 0.5543, 0.8274], ["O", 0.7521, 0.6222, 0.783], ["O", 0.1703, 0.6438, 0.7006], ["O", 0.6722, 0.3433, 0.9634], ["O", 0.2475, 0.0781, 0.8295], ["O", 0.6267, 0.9237, 0.7014], ["O", 0.7774, 0.5851, 0.8525], ["O", 0.2864, 0.101, 0.9035], ["O", 0.3512, 0.6697, 0.962], ["O", 0.8339, 0.6494, 0.9634], ["O", 0.3815, 0.9146, 0.736], ["O", 0.7829, 0.8499, 0.8228], ["Hf", 0.2361, 0.1961, 0.8687], ["La", 0.9041, 0.8443, 0.931], ["N", 0.6865, 0.3165, 0.8054], ["O", 0.9588, 0.0777, 0.7009], ["O", 0.9706, 0.672, 0.9087], ["La", 0.9915, 0.2874, 0.864], ["Hf", 0.0158, 0.2073, 0.9386], ["Hf", 0.6564, 0.0129, 0.9364], ["O", 0.1379, 0.8031, 0.6468], ["O", 0.9614, 0.4894, 0.8444], ["O", 0.833, 0.0525, 0.9112], ["N", 0.4571, 0.5446, 0.7954], ["La", 0.391, 0.4366, 0.7485], ["O", 0.2657, 0.6913, 0.8112], ["O", 0.5089, 0.6538, 0.8548], ["O", 0.3235, 0.1596, 0.6491], ["La", 0.3085, 0.8953, 0.9177], ["La", 0.9481, 0.7966, 0.752], ["La", 0.1978, 0.6488, 0.7538], ["N", 0.2998, 0.3051, 0.7002], ["O", 0.4935, 0.1754, 0.7073], ["O", 0.1812, 0.9875, 0.7047]]}, "structure_after_r2scan": {"lattice_angstrom": [[9.228, 5.328, 0.0], [-9.228, 5.328, 0.0], [0.0, 0.0, 44.877]], "sites_fractional": [["Si", 0.0013, 0.4982, 0.601], ["Si", 0.1589, 0.8276, 0.6112], ["Si", 0.9982, 0.9974, 0.6105], ["Si", 0.1673, 0.3296, 0.6122], ["Si", 0.3356, 0.6693, 0.6102], ["Si", 0.3306, 0.1619, 0.6121], ["Si", 0.4999, 0.4981, 0.6131], ["Si", 0.6656, 0.8345, 0.6102], ["Si", 0.4998, 0.9984, 0.6107], ["Si", 0.6641, 0.3292, 0.6127], ["Si", 0.8309, 0.6686, 0.6113], ["Si", 0.8353, 0.1683, 0.6096], ["C", 0.1671, 0.6665, 0.5956], ["C", 0.3297, 0.9958, 0.5976], ["C", 0.1664, 0.1648, 0.5971], ["C", 0.3333, 0.4988, 0.5981], ["C", 0.4996, 0.8336, 0.5958], ["C", 0.4989, 0.3308, 0.5982], ["C", 0.6639, 0.6643, 0.5971], ["C", 0.834, 0.0007, 0.5962], ["C", 0.6664, 0.1668, 0.5968], ["C", 0.8319, 0.4983, 0.5978], ["C", 0.997, 0.8312, 0.5962], ["C", 0.0039, 0.3329, 0.5956], ["Si", 0.1676, 0.6675, 0.5534], ["Si", 0.3323, 0.9995, 0.5553], ["Si", 0.1672, 0.1664, 0.5551], ["Si", 0.334, 0.4996, 0.5555], ["Si", 0.5003, 0.8334, 0.5545], ["Si", 0.4993, 0.3323, 0.5556], ["Si", 0.6658, 0.6664, 0.5552], ["Si", 0.8331, 0.9997, 0.5547], ["Si", 0.6657, 0.1662, 0.5549], ["Si", 0.8321, 0.4996, 0.5541], ["Si", 0.9993, 0.8336, 0.5547], ["Si", 0.0013, 0.3327, 0.5534], ["C", 0.1667, 0.5, 0.5406], ["C", 0.3333, 0.8333, 0.5406], ["C", 0.1667, 1.0, 0.5406], ["C", 0.3333, 0.3333, 0.5406], ["C", 0.5, 0.6667, 0.5406], ["C", 0.5, 0.1667, 0.5406], ["C", 0.6667, 0.5, 0.5406], ["C", 0.8333, 0.8333, 0.5406], ["C", 0.6667, 1.0, 0.5406], ["C", 0.8333, 0.3333, 0.5406], ["C", 0.0, 0.6667, 0.5406], ["C", 0.0, 0.1667, 0.5406], ["Si", 0.1667, 0.5, 0.4984], ["Si", 0.3333, 0.8333, 0.4984], ["Si", 0.1667, 1.0, 0.4984], ["Si", 0.3333, 0.3333, 0.4984], ["Si", 0.5, 0.6667, 0.4984], ["Si", 0.5, 0.1667, 0.4984], ["Si", 0.6667, 0.5, 0.4984], ["Si", 0.8333, 0.8333, 0.4984], ["Si", 0.6667, 1.0, 0.4984], ["Si", 0.8333, 0.3333, 0.4984], ["Si", 0.0, 0.6667, 0.4984], ["Si", 0.0, 0.1667, 0.4984], ["C", 0.1667, 0.6667, 0.4844], ["C", 0.3333, 0.0, 0.4844], ["C", 0.1667, 0.1667, 0.4844], ["C", 0.3333, 0.5, 0.4844], ["C", 0.5, 0.8333, 0.4844], ["C", 0.5, 0.3333, 0.4844], ["C", 0.6667, 0.6667, 0.4844], ["C", 0.8333, 0.0, 0.4844], ["C", 0.6667, 0.1667, 0.4844], ["C", 0.8333, 0.5, 0.4844], ["C", 0.0, 0.8333, 0.4844], ["C", 0.0, 0.3333, 0.4844], ["Si", 0.1667, 0.6667, 0.4423], ["Si", 0.3333, 0.0, 0.4423], ["Si", 0.1667, 0.1667, 0.4423], ["Si", 0.3333, 0.5, 0.4423], ["Si", 0.5, 0.8333, 0.4423], ["Si", 0.5, 0.3333, 0.4423], ["Si", 0.6667, 0.6667, 0.4423], ["Si", 0.8333, 0.0, 0.4423], ["Si", 0.6667, 0.1667, 0.4423], ["Si", 0.8333, 0.5, 0.4423], ["Si", 0.0, 0.8333, 0.4423], ["Si", 0.0, 0.3333, 0.4423], ["C", 1.0, 0.5, 0.4284], ["C", 0.1667, 0.8333, 0.4284], ["C", 0.0, 0.0, 0.4284], ["C", 0.1667, 0.3333, 0.4284], ["C", 0.3333, 0.6667, 0.4284], ["C", 0.3333, 0.1667, 0.4284], ["C", 0.5, 0.5, 0.4284], ["C", 0.6667, 0.8333, 0.4284], ["C", 0.5, 1.0, 0.4284], ["C", 0.6667, 0.3333, 0.4284], ["C", 0.8333, 0.6667, 0.4284], ["C", 0.8333, 0.1667, 0.4284], ["Si", 1.0, 0.5, 0.3862], ["Si", 0.1667, 0.8333, 0.3862], ["Si", 0.0, 0.0, 0.3862], ["Si", 0.1667, 0.3333, 0.3862], ["Si", 0.3333, 0.6667, 0.3862], ["Si", 0.3333, 0.1667, 0.3862], ["Si", 0.5, 0.5, 0.3862], ["Si", 0.6667, 0.8333, 0.3862], ["Si", 0.5, 1.0, 0.3862], ["Si", 0.6667, 0.3333, 0.3862], ["Si", 0.8333, 0.6667, 0.3862], ["Si", 0.8333, 0.1667, 0.3862], ["C", 0.1667, 0.6667, 0.3722], ["C", 0.3333, 0.0, 0.3722], ["C", 0.1667, 0.1667, 0.3722], ["C", 0.3333, 0.5, 0.3722], ["C", 0.5, 0.8333, 0.3722], ["C", 0.5, 0.3333, 0.3722], ["C", 0.6667, 0.6667, 0.3722], ["C", 0.8333, 0.0, 0.3722], ["C", 0.6667, 0.1667, 0.3722], ["C", 0.8333, 0.5, 0.3722], ["C", 0.0, 0.8333, 0.3722], ["C", 0.0, 0.3333, 0.3722], ["H", 0.1667, 0.6667, 0.3483], ["H", 0.3333, 0.0, 0.3483], ["H", 0.1667, 0.1667, 0.3483], ["H", 0.3333, 0.5, 0.3483], ["H", 0.5, 0.8333, 0.3483], ["H", 0.5, 0.3333, 0.3483], ["H", 0.6667, 0.6667, 0.3483], ["H", 0.8333, 0.0, 0.3483], ["H", 0.6667, 0.1667, 0.3483], ["H", 0.8333, 0.5, 0.3483], ["H", 0.0, 0.8333, 0.3483], ["H", 0.0, 0.3333, 0.3483], ["Si", 0.0001, 0.4995, 0.9994], ["Si", 0.1638, 0.8332, 0.9977], ["Si", 0.0004, 0.0046, 0.9978], ["Si", 0.1708, 0.3399, 0.0008], ["Si", 0.3353, 0.6675, 0.9983], ["Si", 0.3314, 0.1651, 0.0095], ["Si", 0.5011, 0.5039, 0.0013], ["Si", 0.6678, 0.8338, 0.9978], ["Si", 0.4994, 0.9997, 0.0008], ["Si", 0.672, 0.3349, 0.0001], ["Si", 0.8335, 0.6661, 0.9987], ["Si", 0.8321, 0.1668, 0.0009], ["C", 0.1677, 0.6678, 0.0124], ["C", 0.3314, 0.9978, 0.0144], ["C", 0.1666, 0.1691, 0.0144], ["C", 0.3353, 0.5031, 0.0148], ["C", 0.5006, 0.8337, 0.0136], ["C", 0.5014, 0.3336, 0.0137], ["C", 0.669, 0.6682, 0.0138], ["C", 0.8334, 0.0006, 0.0136], ["C", 0.6662, 0.1673, 0.0144], ["C", 0.8348, 0.5015, 0.0142], ["C", 0.9995, 0.8357, 0.0125], ["C", 0.0004, 0.3335, 0.0141], ["Si", 0.1666, 0.6667, 0.055], ["Si", 0.3325, 0.9982, 0.057], ["Si", 0.1654, 0.1666, 0.057], ["Si", 0.3335, 0.5016, 0.0562], ["Si", 0.5006, 0.833, 0.0555], ["Si", 0.5009, 0.3339, 0.0571], ["Si", 0.6675, 0.6681, 0.0556], ["Si", 0.8327, 0.999, 0.0555], ["Si", 0.6673, 0.1667, 0.0562], ["Si", 0.8341, 0.5004, 0.0559], ["Si", 0.999, 0.8331, 0.055], ["Si", 1.0, 0.3337, 0.056], ["C", 0.1667, 0.5, 0.07], ["C", 0.3333, 0.8333, 0.07], ["C", 0.1667, 1.0, 0.07], ["C", 0.3333, 0.3333, 0.07], ["C", 0.5, 0.6667, 0.07], ["C", 0.5, 0.1667, 0.07], ["C", 0.6667, 0.5, 0.07], ["C", 0.8333, 0.8333, 0.07], ["C", 0.6667, 1.0, 0.07], ["C", 0.8333, 0.3333, 0.07], ["C", 0.0, 0.6667, 0.07], ["C", 0.0, 0.1667, 0.07], ["Si", 0.1667, 0.5, 0.1122], ["Si", 0.3333, 0.8333, 0.1122], ["Si", 0.1667, 1.0, 0.1122], ["Si", 0.3333, 0.3333, 0.1122], ["Si", 0.5, 0.6667, 0.1122], ["Si", 0.5, 0.1667, 0.1122], ["Si", 0.6667, 0.5, 0.1122], ["Si", 0.8333, 0.8333, 0.1122], ["Si", 0.6667, 1.0, 0.1122], ["Si", 0.8333, 0.3333, 0.1122], ["Si", 0.0, 0.6667, 0.1122], ["Si", 0.0, 0.1667, 0.1122], ["C", 0.1667, 0.6667, 0.1263], ["C", 0.3333, 0.0, 0.1263], ["C", 0.1667, 0.1667, 0.1263], ["C", 0.3333, 0.5, 0.1263], ["C", 0.5, 0.8333, 0.1263], ["C", 0.5, 0.3333, 0.1263], ["C", 0.6667, 0.6667, 0.1263], ["C", 0.8333, 0.0, 0.1263], ["C", 0.6667, 0.1667, 0.1263], ["C", 0.8333, 0.5, 0.1263], ["C", 0.0, 0.8333, 0.1263], ["C", 0.0, 0.3333, 0.1263], ["Si", 0.1667, 0.6667, 0.1683], ["Si", 0.3333, 0.0, 0.1683], ["Si", 0.1667, 0.1667, 0.1683], ["Si", 0.3333, 0.5, 0.1683], ["Si", 0.5, 0.8333, 0.1683], ["Si", 0.5, 0.3333, 0.1683], ["Si", 0.6667, 0.6667, 0.1683], ["Si", 0.8333, 0.0, 0.1683], ["Si", 0.6667, 0.1667, 0.1683], ["Si", 0.8333, 0.5, 0.1683], ["Si", 0.0, 0.8333, 0.1683], ["Si", 0.0, 0.3333, 0.1683], ["C", 1.0, 0.5, 0.1822], ["C", 0.1667, 0.8333, 0.1822], ["C", 0.0, 0.0, 0.1822], ["C", 0.1667, 0.3333, 0.1822], ["C", 0.3333, 0.6667, 0.1822], ["C", 0.3333, 0.1667, 0.1822], ["C", 0.5, 0.5, 0.1822], ["C", 0.6667, 0.8333, 0.1822], ["C", 0.5, 1.0, 0.1822], ["C", 0.6667, 0.3333, 0.1822], ["C", 0.8333, 0.6667, 0.1822], ["C", 0.8333, 0.1667, 0.1822], ["Si", 1.0, 0.5, 0.2244], ["Si", 0.1667, 0.8333, 0.2244], ["Si", 0.0, 0.0, 0.2244], ["Si", 0.1667, 0.3333, 0.2244], ["Si", 0.3333, 0.6667, 0.2244], ["Si", 0.3333, 0.1667, 0.2244], ["Si", 0.5, 0.5, 0.2244], ["Si", 0.6667, 0.8333, 0.2244], ["Si", 0.5, 1.0, 0.2244], ["Si", 0.6667, 0.3333, 0.2244], ["Si", 0.8333, 0.6667, 0.2244], ["Si", 0.8333, 0.1667, 0.2244], ["C", 0.1667, 0.6667, 0.2385], ["C", 0.3333, 0.0, 0.2385], ["C", 0.1667, 0.1667, 0.2385], ["C", 0.3333, 0.5, 0.2385], ["C", 0.5, 0.8333, 0.2385], ["C", 0.5, 0.3333, 0.2385], ["C", 0.6667, 0.6667, 0.2385], ["C", 0.8333, 0.0, 0.2385], ["C", 0.6667, 0.1667, 0.2385], ["C", 0.8333, 0.5, 0.2385], ["C", 0.0, 0.8333, 0.2385], ["C", 0.0, 0.3333, 0.2385], ["H", 0.1667, 0.6667, 0.2623], ["H", 0.3333, 0.0, 0.2623], ["H", 0.1667, 0.1667, 0.2623], ["H", 0.3333, 0.5, 0.2623], ["H", 0.5, 0.8333, 0.2623], ["H", 0.5, 0.3333, 0.2623], ["H", 0.6667, 0.6667, 0.2623], ["H", 0.8333, 0.0, 0.2623], ["H", 0.6667, 0.1667, 0.2623], ["H", 0.8333, 0.5, 0.2623], ["H", 0.0, 0.8333, 0.2623], ["H", 0.0, 0.3333, 0.2623], ["O", 0.9211, 0.5109, 0.7701], ["O", 0.5569, 0.0898, 0.9095], ["Hf", 0.8319, 0.4888, 0.8105], ["Hf", 0.1472, 0.1284, 0.6794], ["O", 0.0074, 0.7135, 0.8285], ["Hf", 0.6266, 0.7001, 0.7957], ["O", 0.174, 0.342, 0.9648], ["O", 0.4272, 0.4579, 0.9096], ["O", 0.1496, 0.3766, 0.7546], ["N", 0.1837, 0.293, 0.8402], ["O", 0.1257, 0.2367, 0.9023], ["O", 0.1625, 0.3191, 0.6487], ["O", 0.8761, 0.1017, 0.8017], ["O", 0.8596, 0.1982, 0.6445], ["La", 0.636, 0.8575, 0.8685], ["O", 0.987, 0.4881, 0.9633], ["O", 0.6676, 0.8426, 0.6458], ["O", 0.5988, 0.4485, 0.7157], ["O", 0.0767, 0.0132, 0.7627], ["O", 0.6551, 0.4221, 0.9098], ["La", 0.7058, 0.1236, 0.6812], ["Hf", 0.5001, 0.65, 0.9357], ["O", 0.6729, 0.7038, 0.9021], ["Hf", 0.2599, 0.0041, 0.7491], ["Hf", 0.8462, 0.4955, 0.9348], ["O", 0.1679, 0.8329, 0.7785], ["O", 0.4932, 0.8168, 0.9131], ["O", 0.4095, 0.6405, 0.7366], ["Hf", 0.9872, 0.603, 0.8689], ["O", 0.844, 0.3416, 0.7092], ["La", 0.445, 0.2793, 0.9361], ["O", 0.2076, 0.7522, 0.8674], ["O", 0.4949, 0.4877, 0.6499], ["O", 0.8238, 0.1659, 0.9638], ["O", 0.6671, 0.3361, 0.6495], ["La", 0.3109, 0.5229, 0.6814], ["La", 0.6795, 0.3127, 0.744], ["O", 0.9006, 0.6892, 0.7071], ["O", 0.7196, 0.8011, 0.7554], ["O", 0.5007, 0.499, 0.9653], ["La", 0.797, 0.8225, 0.6819], ["O", 0.7118, 0.083, 0.8483], ["Hf", 0.2344, 0.8196, 0.8226], ["Hf", 0.4387, 0.191, 0.8158], ["O", 0.3996, 0.1899, 0.7698], ["N", 0.4608, 0.2912, 0.8574], ["Hf", 0.5718, 0.5062, 0.8756], ["O", 0.4452, 0.0022, 0.8187], ["Hf", 0.5471, 0.8561, 0.744], ["La", 0.9545, 0.1522, 0.7501], ["La", 0.988, 0.956, 0.8179], ["O", 0.5583, 0.8527, 0.7929], ["La", 0.9337, 0.5463, 0.6765], ["La", 0.6678, 0.2576, 0.8725], ["Hf", 0.6713, 0.0722, 0.803], ["O", 0.907, 0.4101, 0.8997], ["La", 0.3201, 0.8798, 0.6818], ["N", 0.0124, 0.0361, 0.9605], ["Hf", 0.4975, 0.3239, 0.6804], ["N", 0.6645, 0.8305, 0.9596], ["O", 0.1724, 0.8477, 0.9621], ["O", 0.494, 0.0048, 0.9647], ["O", 0.004, 0.0063, 0.8669], ["O", 0.6868, 0.0881, 0.7561], ["O", 0.0006, 0.9915, 0.6468], ["O", 0.3285, 0.6807, 0.646], ["O", 0.5041, 0.0037, 0.6467], ["O", 0.8273, 0.6635, 0.6472], ["Hf", 0.3081, 0.5006, 0.8266], ["O", 0.7482, 0.6024, 0.7902], ["O", 0.1627, 0.6228, 0.7002], ["O", 0.6736, 0.3417, 0.9638], ["O", 0.2321, 0.0321, 0.8331], ["O", 0.617, 0.8925, 0.7033], ["O", 0.7657, 0.5274, 0.856], ["O", 0.2745, 0.0755, 0.9071], ["O", 0.3466, 0.6608, 0.9622], ["O", 0.8354, 0.6568, 0.9621], ["O", 0.3704, 0.8897, 0.7383], ["O", 0.744, 0.7964, 0.8314], ["Hf", 0.2247, 0.1628, 0.8705], ["La", 0.9036, 0.8532, 0.9245], ["N", 0.6627, 0.275, 0.8066], ["O", 0.9609, 0.0692, 0.702], ["O", 0.9741, 0.682, 0.9093], ["La", 0.9689, 0.2357, 0.8622], ["Hf", 0.014, 0.2002, 0.9392], ["Hf", 0.6498, 0.0054, 0.937], ["O", 0.1402, 0.7998, 0.6468], ["O", 0.9501, 0.4356, 0.8405], ["O", 0.8241, 0.0558, 0.9102], ["N", 0.4446, 0.5032, 0.7971], ["La", 0.3837, 0.406, 0.7489], ["O", 0.2475, 0.6453, 0.8101], ["O", 0.4667, 0.6076, 0.8561], ["O", 0.3251, 0.1571, 0.6492], ["La", 0.2943, 0.8721, 0.9184], ["La", 0.9122, 0.7415, 0.7536], ["La", 0.1735, 0.6046, 0.7537], ["N", 0.3086, 0.3054, 0.6993], ["O", 0.5145, 0.1651, 0.7021], ["O", 0.1902, 0.9886, 0.7067]]}, "definitions": "The barrier for holes is the channel's valence edge less the insulator's, and that for electrons is the insulator's conduction edge less the channel's. By our own rule, the glass's valence edge passes over one filled level for every 20 anions, which in oxides usually puts it 0.2 to 0.7 eV under the highest, and with nitrogen can put it further. Its conduction edge passes over up to as many empty levels that are spread over fewer than ten atoms.", "run_times": ["r²SCAN and HSE06 on the channel's crystal (8 atoms): 8 s on 16 vCPUs (Intel Xeon).", "melt, quench and vibrations of the glass with PET-MAD, 6 runs (96 atoms): 1,494 to 1,946 s each on 4 vCPUs (AMD EPYC).", "r²SCAN relaxation of the glass in the DFT code, 6 runs (96 atoms): 214 to 1,687 s each on 16 vCPUs (Intel Xeon).", "levels of the glass in the DFT code, once with HSE06 and twice with dielectric-dependent PBE0, 6 runs (96 atoms): 735 to 1,010 s each on 16 vCPUs (Intel Xeon).", "melt and quench of the insulator on the channel with PET-MAD, 10 runs (270 atoms): 525 to 1,299 s each on 16 vCPUs (AMD EPYC, Intel Xeon).", "r²SCAN relaxation of the stack in the DFT code, 10 runs (366 atoms): 244 to 863 s each on 16 vCPUs (Intel Xeon)."]}